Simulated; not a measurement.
{"formula": "CaCuSb", "space_group": "P6_3/mmc", "property": "phonon spectrum", "method": {"name": "harmonic phonons by finite displacements in r²SCAN", "program": "The DFT code for the forces and phonopy 4.13 for the interpolation, with our own scripts for the force constants and sums", "known_error": "In our tests on crystals that r²SCAN makes metals without moments, the entropy at 298 K was typically 2% from the measured one and at worst 13% too low (13 crystals), the highest optical frequency at Γ, without any longitudinal shift, typically 4% and at worst 14% (14), and the zone's boundary wasn't tested."}, "notes": ["The force constants are from frozen waves at 8 distinct wavevectors, on a superlattice that is at least 16 Å across.", "The electrons are smeared by 0.15 eV, which weakens any anomaly that comes from the Fermi surface.", "The sums over the modes are given whether or not the crystal survives to each temperature, and leave out anharmonicity, thermal expansion and the electrons' part.", "The k-points can move a metal's low modes far: in our tests a denser mesh raised one by half in one metal, and made a large imaginary one real in another.", "An instability that the Fermi surface causes between the calculated wavevectors could be missed, as could a weak one to a uniform strain.", "The Debye temperature is that of a Debye spectrum with the same mean frequency, and can lie far from the usual one, which rests on the sound waves.", "The dispersion's lines are in the reciprocal axes of the conventional cell, and run from Γ up to the wave that doubles the primitive cell. A point with * is interpolated, which is least sure for the lowest branches, and can make a real mode imaginary.", "The values leave out spin–orbit coupling."], "caution": "Some of these results are doubtful; see the notes after them.", "structure": {"cell": {"a": 4.432, "c": 8.241}, "sites": [["Ca", "2a", 0, 0, 0], ["Cu", "2c", "1/3", "2/3", 0.25], ["Sb", "2d", "1/3", "2/3", 0.75]], "relaxed_in": "r²SCAN", "starting_structure": "a measured one from the Crystallography Open Database"}, "values": {"has_imaginary_modes": false, "highest_frequency_cm-1": 224, "optical_frequencies_at_gamma_cm-1": [57, 67, 67, 76, 100, 137, 137, 149, 149, 158, 202, 202, 203, 203, 224], "frequencies_at_zone_boundary_cm-1": {"A": [45, 45, 45, 45, 59, 59, 81, 81, 144, 144, 144, 144, 202, 202, 202, 202, 208, 208], "M": [56, 69, 75, 77, 82, 86, 127, 135, 139, 146, 150, 153, 157, 181, 185, 200, 202, 210], "L": [70, 70, 73, 73, 79, 79, 132, 132, 137, 137, 153, 153, 173, 173, 189, 189, 207, 207]}, "dispersion_cm-1": {"(ζ, 0, 0)": {"ζ = 0": [0, 0, 0, 57, 67, 67, 76, 100, 137, 137, 149, 149, 158, 202, 202, 203, 203, 224], "ζ = 1/8*": [26, 30, 56, 61, 70, 73, 80, 97, 138, 142, 147, 156, 156, 201, 201, 205, 206, 211], "ζ = 1/4": [49, 54, 65, 71, 74, 94, 103, 103, 139, 142, 150, 153, 162, 185, 200, 201, 207, 210], "ζ = 3/8*": [58, 66, 70, 75, 76, 91, 120, 135, 138, 139, 148, 155, 162, 170, 197, 202, 204, 209], "ζ = 1/2": [56, 69, 75, 77, 82, 86, 127, 135, 139, 146, 150, 153, 157, 181, 185, 200, 202, 210]}, "(ζ, ζ, 0)": {"ζ = 0": [0, 0, 0, 57, 67, 67, 76, 100, 137, 137, 149, 149, 158, 202, 202, 203, 203, 224], "ζ = 1/6*": [56, 65, 68, 71, 82, 94, 104, 111, 141, 143, 151, 151, 163, 179, 196, 201, 206, 213], "ζ = 1/4": [61, 71, 77, 86, 90, 93, 122, 135, 144, 145, 146, 154, 165, 165, 181, 189, 211, 213], "ζ = 1/3*": [66, 66, 85, 85, 90, 99, 134, 134, 144, 151, 151, 157, 161, 161, 177, 177, 210, 217], "ζ = 1/2": [56, 69, 75, 77, 82, 86, 127, 135, 139, 146, 150, 153, 157, 181, 185, 200, 202, 210]}, "(0, 0, ζ)": {"ζ = 0": [0, 0, 0, 57, 67, 67, 76, 100, 137, 137, 149, 149, 158, 202, 202, 203, 203, 224], "ζ = 1/8*": [12, 12, 19, 59, 65, 65, 75, 99, 137, 137, 149, 149, 163, 202, 202, 203, 203, 224], "ζ = 1/4*": [24, 24, 36, 61, 61, 65, 72, 95, 139, 139, 148, 148, 177, 202, 202, 203, 203, 222], "ζ = 3/8*": [35, 35, 49, 54, 54, 66, 73, 89, 141, 141, 146, 146, 193, 202, 202, 203, 203, 217], "ζ = 1/2": [45, 45, 45, 45, 59, 59, 81, 81, 144, 144, 144, 144, 202, 202, 202, 202, 208, 208]}}, "density_of_states": {"bin_width_cm-1": 20, "percent_of_modes": [0, 1, 4, 19, 11, 3, 9, 20, 10, 8, 15, 0]}, "mean_frequency_cm-1": 133, "mean_frequency_by_element_cm-1": {"Ca": 151, "Cu": 130, "Sb": 119}, "debye_temperature_of_the_mean_frequency_K": 255, "widest_gap_cm-1": 0, "zero_point_energy_meV_per_atom": 24.8, "vibrational_free_energy_meV_per_atom": {"50 K": 24, "100 K": 19, "200 K": -5, "298 K": -39, "600 K": -190, "1000 K": -450}, "vibrational_entropy_J_per_K_mol_atoms": {"50 K": 5.0, "100 K": 14.7, "200 K": 29.3, "298 K": 38.7, "600 K": 55.7, "1000 K": 68.4}, "isochoric_heat_capacity_J_per_K_mol_atoms": {"50 K": 9.6, "100 K": 18.3, "200 K": 22.9, "298 K": 24.0, "600 K": 24.7, "1000 K": 24.9}, "isochoric_specific_heat_at_298_K_J_per_g_K": 0.319, "mean_on_site_force_constant_N_per_m": {"Ca": 56, "Cu": 75, "Sb": 124}, "rms_displacement_along_one_axis_at_298_K_Å": {"Ca": 0.105, "Cu": 0.117, "Sb": 0.091}, "rms_displacement_along_one_axis_at_0_K_Å": {"Ca": 0.055, "Cu": 0.051, "Sb": 0.038}, "rms_displacement_by_axis_at_298_K_Å": {"Ca": {"c": 0.102, "perpendicular to c": 0.106}, "Cu": {"c": 0.153, "perpendicular to c": 0.093}, "Sb": {"c": 0.111, "perpendicular to c": 0.079}}}, "ground_state": {"method": "r²SCAN", "program": "dft", "energy_above_hull_meV_per_atom": 0, "magnetic_order": "none"}, "notes_on_the_results": {"notes": ["The zone's boundary is listed only where a wave doubles the cell. The softest mode there has 56% of its kinetic energy on Sb, 32% on Cu and 12% on Ca, and moves the atoms mostly perpendicular to c.", "The spectrum has no gap wider than 6 cm⁻¹.", "It's calculated as a metal, without LO–TO splitting, so if the real crystal has a gap, the top of each band of modes may be too low.", "The remaining notes are on the crystal's structure and ground state.", "The ground state's bands, in r²SCAN, touch or overlap only slightly, and that functional can close a real gap.", "Spin–orbit coupling takes the ground state's density of states at the Fermi level from 0.02 to 0.06 per eV per atom."]}, "run_times": {"this_property": ["r²SCAN single point (6 atoms, 864 k-points): 18 s on 4 vCPUs (AMD EPYC).", "r²SCAN single point, 27 runs: from 19 s (6 atoms, 864 k-points) to 2.5 min (24 atoms, 216 k-points) on 16 vCPUs (AMD EPYC), summing to 34 min.", "phonopy, phonon spectrum and thermal properties from given force constants (6 atoms): 2 s on 4 vCPUs (AMD EPYC).", "phonopy, phonon density of states from given force constants (6 atoms): 1 s on 4 vCPUs (Intel Xeon).", "phonopy, phonon dispersion from given force constants (6 atoms): 1 s on 4 vCPUs (Intel Xeon).", "Together these used 9.0 vCPU-hours."]}}